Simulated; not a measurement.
{"formula": "ZnSe", "space_group": "F-43m", "property": "relaxed structure and ground state", "method": {"name": "r²SCANh", "program": "dft", "in_general": "The crystal is relaxed with density functional theory in a plane-wave PAW code, using r²SCANh, a hybrid of r²SCAN with a tenth of exact exchange, with spin. DFT starts from a learned potential's guess (PET-MAD or PET-OMat) where that lies near the starting structure, and from the starting structure too where the guess goes far. A few collinear magnetic orders are tried wherever a moment survives, and the relaxation keeps the starting symmetry unless such an order lowers it. All this is at 0 K, for perfectly ordered crystals, without zero-point energy, spin–orbit coupling, a Hubbard U or long-range dispersion forces. Here r²SCAN relaxes each crystal first and searches its magnetic orders. r²SCANh then relaxes it again on a coarser k-mesh, and its energy is corrected to the usual mesh by the change that r²SCAN shows between the two. That leaves an error of about 2 meV per atom in an insulator, and up to 20 in a metal. Where both functionals give a crystal no moments and a gap of over 0.15 eV, and r²SCAN shows that the coarser mesh displaces its structure, that is corrected in the same way."}, "structure": {"cell": {"a": 5.666}, "sites": [["Zn", "4a", 0, 0, 0], ["Se", "4c", 0.25, 0.25, 0.25]], "relaxed_in": "r²SCANh", "starting_structure": "a measured one from the Crystallography Open Database", "before_relaxation": {"space_group": "F-43m", "cell": {"a": 5.668}, "sites": [["Zn", "4a", 0, 0, 0], ["Se", "4c", 0.25, 0.25, 0.25]]}}, "values": {"volume_Å3_per_atom": 22.74, "density_g_per_cm3": 5.27, "formation_energy_eV_per_atom": -0.905, "band_gap_eV": 2.47, "least_direct_gap_eV": 2.47, "magnetic_order": "none"}, "measured": ["Measured at an unlisted temperature: a = 5.668 Å (Wyckoff, Crystal Structures, volume 1, 1963; COD 9008857). The relaxed volume is 0.1% smaller."], "notes_on_the_results": {"notes": ["Relaxed ZnSe: space group F-43m, 2 atoms in the primitive cell, 22.74 Å³ per atom, 5.27 g/cm³", "Neighbours: Zn has 4 Se at 2.45 Å [ZnSe₄ tetrahedron]. Se has 4 Zn at 2.45 Å.", "Formation energy: −0.905 eV per atom, from hcp Zn (space group P6_3/mmc) and trigonal Se (space group P3_121).", "Magnetism: no moments.", "r²SCAN had relaxed the crystal to 22.74 Å³ per atom.", "Band gap (r²SCANh): 2.47 eV, direct, at Γ. On this structure r²SCAN's gap is 1.86 eV, and direct."]}, "run_times": {"this_calculation": ["r²SCAN single point, 3 runs (2 atoms): from 1 s (9×9×9 k-mesh) to 4 s (6×6×6 k-mesh, spin-polarised) on 4 vCPUs (Intel Xeon), summing to 6 s.", "r²SCAN relaxation (2 atoms, 6×6×6 k-mesh, 3 steps): 3 s on 4 vCPUs (Intel Xeon).", "r²SCANh relaxation (2 atoms, 5×5×5 k-mesh, 2 steps): 4 s on 16 vCPUs (Intel Xeon).", "r²SCAN single point with band energies, 2 runs (2 atoms, 6×6×6 k-mesh): 1 s (bands at 2 k-points) and 2 s (bands at 51 k-points) on 4 vCPUs (Intel Xeon).", "r²SCANh single point (2 atoms, 6×6×6 k-mesh): 10 s on 16 vCPUs (Intel Xeon).", "Together these used 4.5 vCPU-minutes."]}}